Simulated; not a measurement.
{"formula": "Ac2Br5", "space_group": "P2_1/m", "property": "relaxed structure and formation energy", "method": {"name": "r²SCAN+rVV10", "program": "dft", "known_error": "On compounds with a large volume per atom in our tests, it missed measured formation enthalpies by 0.06 eV per atom and volumes by 1.7% on average."}, "notes": ["A learned potential took the relaxation's first steps, and DFT finished it. No distortion of lower symmetry was looked for, except any that an order of spins or orbitals brings, so the crystal may be unstable against one.", "The values with spin–orbit coupling rest on a further run, with no atom moved and the spins started along c. All the others leave it out.", "A label such as Ac1 counts that element's sites, in the structure's order.", "The formation energy is relative to fcc Ac and solid Br₂.", "Our list of phases has no other structure of this formula, so none was compared.", "Actinium has no stable isotope, so this crystal is radioactive.", "Its gap is called direct or indirect in the zone of the magnetic cell, which is twice as large as the crystal's primitive cell and folds its bands.", "r²SCAN+rVV10 can choose the wrong magnetic order, or give one to a crystal that really has none."], "caution": "Some of these results are doubtful; see the notes after them.", "values": {"formation_energy_eV_per_atom": -2.242, "energy_above_hull_meV_per_atom": 38, "cohesive_energy_eV_per_atom": 4.4, "band_gap_eV": 0.84, "gap_is_direct": false, "least_direct_gap_eV": 1.01, "density_g_per_cm3": 5.85, "volume_Å3_per_atom": 34.6, "magnetic_order": "antiferromagnetic", "kind_of_order_is_decided_in_this_method": true, "net_moment_μB_per_formula_unit": 0.0, "formation_energy_with_spin_orbit_eV_per_atom": -2.233, "band_gap_with_spin_orbit_eV": 0.83, "dimensions_of_bonding": 3, "is_polar": false, "nearest_neighbours_Å": {"Ac–Br": 3.11}, "neighbours": {"Ac1": "7 Br at 3.11 to 3.20 Å", "Ac2": "8 Br at 3.15 to 3.35 Å", "Br1, Br4 and Br5": "3 Ac at 3.15 to 3.22 Å", "Br2": "3 Ac (2 at 3.13 and 1 at 3.35 Å)", "Br3": "3 Ac (1 at 3.11 and 2 at 3.15 Å)"}, "lowest_mixture_of_other_formulas": [{"formula": "AcBr3", "space_group": "P6_3/m", "share_of_atoms": 0.952, "formation_energy_eV_per_atom": -2.394, "structure_is_from": "the Materials Project"}, {"formula": "Ac", "space_group": "P6_3/mmc", "share_of_atoms": 0.048, "formation_energy_eV_per_atom": -0.018, "lies_below_the_elements_reference": true, "structure_is_from": "the Materials Project"}], "energy_above_that_mixture_meV_per_atom": 38}, "structure": {"cell": {"a": 7.958, "b": 4.457, "c": 13.668, "beta": 92.27}, "sites": [["Ac", "2e", 0.0702, 0.25, 0.3382], ["Ac", "2e", 0.5708, 0.25, 0.8365], ["Br", "2e", 0.1528, 0.25, 0.1148], ["Br", "2e", 0.183, 0.25, 0.7325], ["Br", "2e", 0.4597, 0.25, 0.3264], ["Br", "2e", 0.6502, 0.25, 0.0693], ["Br", "2e", 0.8094, 0.25, 0.5102]], "relaxed_in": "r²SCAN+rVV10", "before_relaxation": {"source": "a guess, made by putting other elements into another crystal's structure, and relaxing or resizing it with learned potentials", "space_group": "P2_1/m", "cell": {"a": 8.098, "b": 4.391, "c": 14.003, "beta": 91.29}, "sites": [["Ac", "2e", 0.0566, 0.25, 0.346], ["Ac", "2e", 0.5599, 0.25, 0.8422], ["Br", "2e", 0.1582, 0.25, 0.1254], ["Br", "2e", 0.1927, 0.25, 0.7362], ["Br", "2e", 0.4481, 0.25, 0.321], ["Br", "2e", 0.6595, 0.25, 0.0655], ["Br", "2e", 0.7999, 0.25, 0.5091]]}}, "notes_on_the_results": {"notes": ["The hull is built from a list of measured and predicted phases of these elements, in the same method. Most of those were relaxed by a learned potential and then loosely by DFT, which in a few left the potential's cell as it was. Unlike the crystal, the competing phases and elements weren't searched for opposed orders of spins that no one atom holds, which could lower some of them.", "Through its 7 Br, Ac1 shares edges with 6 Ac, and corners with 2 Ac. Through its 8 Br, Ac2 shares faces with 2 Ac, edges with 4 Ac, and corners with 2 Ac.", "Each spin is spread over several atoms or lies between them. The spin density's absolute value adds up to 1.00 μB per formula unit, and the moments within atomic spheres, without their signs, to 0.29. The state that counts as parallel spins has a net moment of 1.00 μB per formula unit.", "Where a spin is spread over several atoms, as here, the gap in r²SCAN+rVV10 was typically about half of HSE06's in our tests."]}, "run_times": {"relaxation_and_ground_state": ["The learned potential PET-MAD, first guess at the structure, which DFT may not use (14 atoms): 14 s on 4 vCPUs (AMD EPYC).", "r²SCAN+rVV10 single point, 19 runs: from 30 s (14 atoms, 32 k-points, spin-polarised, light settings) to 8.5 min (28 atoms, 96 k-points, spin-polarised) on 16 vCPUs, summing to 38 min.", "r²SCAN+rVV10 single point, 32 runs (light settings): from 30 s (14 atoms, 12 k-points, spin-polarised) to 5.4 min (28 atoms, 6 k-points, spin-polarised) on 4 vCPUs (Intel Xeon), summing to 60 min.", "r²SCAN+rVV10 relaxation, 3 runs (14 atoms): from 96 s (84 k-points, 4 steps) to 4.8 min (40 k-points, spin-polarised, 11 steps) on 16 vCPUs, summing to 9.2 min.", "r²SCAN+rVV10 single point with band energies, 3 runs (28 atoms, spin-polarised): from 2.6 min (48 k-points, bands at 40 k-points) to 5.7 min (48 k-points, bands at 60 k-points) on 16 vCPUs (Intel Xeon), summing to 11 min.", "r²SCAN+rVV10+SOC single point with band energies (28 atoms, 12 k-points, bands at 13 k-points): 43 min on 16 vCPUs (Intel Xeon).", "Together these used 31 vCPU-hours."]}}